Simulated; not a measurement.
{"formula": "CaIn2O4", "space_group": "Fd-3m", "property": "point defect", "of": {"defect": "Ca vacancy"}, "method": {"name": "r²SCAN supercell at one k-point, searched from several starting structures in PBEsol, corrected for its size, and set against HSE06's band edges", "program": "VASP 6.6.1, with our DFT code for the band edges and the permittivity, and pydefect 0.10.1 for the correction", "known_error": "This sort of defect wasn't checked systematically, but donors' levels deeper than 0.1 eV were 0.4 eV from measured ones on average, and anion vacancies' 0.6 eV, and localised holes were up to 0.8 eV too deep; formation energies were 0.5 eV off for Schottky and Frenkel pairs, nearly all in halides, and a like calculation of neutral oxygen vacancies was 0.8 eV off."}, "notes": ["At a charge of 0 or above, the vacancy's holes can bond the anions around it in many ways. So further starting structures brought those anions together, or moved one towards the empty site. The most promising new structures, if any, were also relaxed in r²SCAN, and count where it finds them clearly lower. A still lower one isn't ruled out.", "O₂ is taken as no richer than at 1000 K and 1 bar, and all else is at 0 K.", "The remaining notes are on the crystal's structure and ground state.", "The gap in r²SCAN is typically 20 to 30% too narrow, by our tests."], "caution": "Some of these results are doubtful; see the notes after them.", "values": {"host_band_gap_eV": 3.56, "stable_charges": null, "transition_levels": [{"charges": "0/-1", "above_valence_band_eV": null, "below_conduction_band_eV": null}, {"charges": "-1/-2", "above_valence_band_eV": 1.94, "below_conduction_band_eV": 1.62, "kind": "hole localised at the defect"}], "formation_energy_with_fermi_level_at_valence_band_top_eV": {"+4": 1.36, "+3": 1.8, "+1": 3.69, "0": null, "-1": 5.77, "-2": 7.71}, "formation_energy_with_fermi_level_in_mid_gap_eV": 3.99, "growth_for_these_energies": {"favours_the_defect": "most", "chemical_potentials_from_elements_at_0_K_eV": {"Ca": -5.39}, "in_equilibrium_with": ["O₂ gas at 1000 K and 1 bar", "solid In₂O₃ from the Materials Project"]}, "opposite_growth": {"chemical_potentials_from_elements_at_0_K_eV": {"Ca": -3.34}, "in_equilibrium_with": ["elemental In", "solid CaO from the Materials Project"], "adds_to_formation_energy_eV": 2.05}, "unpaired_electrons": {"-1": 1, "-2": 0}, "capture_of_a_carrier": {"charge_before": -1, "captures": "electron", "zero_phonon_line_eV": 1.62, "relaxation_energy_eV": 0.97, "mean_phonon_energy_meV": 50, "huang_rhys_factor": 19.5, "classical_barrier_to_nonradiative_capture_eV": 0.11, "emission_peak_if_radiative_eV": 0.65, "emission_width_at_300_K_eV": 0.6}}, "structure": {"origin_choice": 2, "cell": {"a": 9.28}, "sites": [["Ca", "8a", 0.125, 0.125, 0.125], ["In", "16d", 0.5, 0.5, 0.5], ["O", "32e", 0.264, 0.264, 0.264]], "relaxed_in": "r²SCAN", "starting_structure": "a calculated one from the Materials Project"}, "ground_state": {"method": "r²SCAN", "program": "our DFT code", "energy_above_hull_meV_per_atom": 16, "magnetic_order": "none"}, "notes_on_the_results": {"notes": ["Charges from +4 to −2 were calculated, in a supercell of 84 atoms whose images lie 11.4 Å apart. There, at one mean-value k-point, away from Γ, VASP relaxed 35 defect structures with PBEsol, and then, with r²SCAN, the best at each charge that the defect held. A relaxation stops, often at its first step in the second functional, once it is predicted to gain under 4 meV more in the first or 8 meV in the second, and that gain is counted. One that runs out of steps may have up to 50 meV left. The size correction (after Kumagai and Oba) uses a static permittivity of 9.3.", "Aligned by the mean electrostatic potential, HSE06's valence-band top lies 0.69 eV below r²SCAN's, and its conduction-band bottom 0.23 eV above r²SCAN's, whose gap is 2.64 eV with the supercell's settings. Unless it is said below, a deep level stays put while those edges move, so its depth changes by that edge's shift.", "The level (0/−1) isn't given: a further hole may well be held like the one before it, but this method can't show how deeply. At the level (−1/−2) the hole is localised on a single O (one with 3 In neighbours). Its energy is taken from the orbital that it empties, in the distorted cell with that orbital filled, since r²SCAN would spread it out, and moves with the valence-band top from r²SCAN to HSE06.", "At a charge of −2, its 4 nearest O (at first 2.23 Å away) move about 0.1 Å outwards. At a charge of +1, with one unpaired electron and 69% of the atoms' spin on one O, one O atom nearby moves 2.9 Å, into the empty site, and then has 1 O at 1.38 Å. At a charge of +3, with one unpaired electron and 88% of the atoms' spin on three O, one O atom nearby moves 2.5 Å, into the empty site, and then has 2 O at 1.34 to 1.41 Å. At a charge of +4, one O atom nearby moves 2.2 Å, into the empty site, and then has 2 O at 1.40 to 1.49 Å, while one other O atom moves 2.2 Å towards the site, and 4 atoms have between them formed 3 O–O bonds of 1.40 to 1.50 Å. At a charge of −1 the defect has the localised hole. 77% of its orbital is on one O. The O's 3 bonds to In, of 2.13 Å, lengthen by 0.09 Å.", "At a charge of +2 it or the atoms near it can rearrange, but the best such structure that was found misses being stable by 0.14 eV where it comes nearest: one O atom nearby moves 3.0 Å, into the empty site, and then has 1 O at 1.35 Å.", "At a charge of −1 the defect can capture an electron from the conduction-band bottom, which frees 1.62 eV. The atoms then move, by 2.5 amu^½ Å in mass-weighted distance, and give 0.97 eV to phonons, so the emission peaks at 0.65 eV. Of that relaxation, 0.31 eV is the correction for the cell's size, mostly for the ions' polarisation beyond it. The motion and its forces are only those within the cell. By the forces that set off that motion, the phonons' mean energy is 50 meV, and so the Huang–Rhys factor is 19. That makes the band 0.52 eV wide at half its height in the cold, and 0.60 eV at 300 K. The two states' parabolas cross 0.11 eV up, which is the classical barrier to capture without light. Any error in HSE06's gap passes into these energies. Stiff modes rule the phonons' mean energy, so the Huang–Rhys factor is a lower bound. In our tests in GaN, this method's emission peaks were 0.15 to 0.9 eV too low.", "These further numbers aren't settled. A state at a charge of 0 isn't counted, since this method can't put a further, loosely held hole on the same footing as the trapped first one. If it is counted, then by r²SCAN's own states, at +4, +3, +2, +1, 0, −1 and −2, without the trapped one, the metastable (0/−1) lies 1.22 eV above the valence-band top, and (+1/−1) lies 1.24 eV above the valence-band top.", "The closed shell at a charge of +2 came out unstable beside a stable open one, from whose structure it wasn't started. So a lower form or spin of it may have been missed, and its energy and levels aren't settled. By this method a hole also traps itself in the perfect crystal, by 0.28 eV, so no more than the rest of its depth binds it to the defect. Whether a charge more positive than 0 is stable isn't known, since that turns on an energy that this method can't give.", "These numbers aren't settled, and are only for information. The charges that came out stable are +4, +3, +1, −1 and −2. With the Fermi level at the valence-band top, the formation energy came out at 2.88 eV at a charge of +2 and 5.52 eV or less at 0. A bound isn't a run's energy, but that of the next charge with a weakly bound carrier added. Counted from the valence-band top, the runs put the level (+4/+3) at 0.44 eV, the level (+3/+1) at 0.94 eV and the level (+1/−1) at 1.04 eV.", "The size correction reaches 2.1 eV, so the energy at a charge of +4 is less sure. Only the nearest neighbours are listed, so longer bonds may be left out. HSE06 often makes so wide a gap too narrow, by a few tenths of an eV or, in the widest, by over 2 eV, so levels may lie further from one edge or both than is given, and one just inside the true gap may be missed. The edges' error also passes into the formation energies of charged states, and of those with a shallow or localised carrier.", "The remaining notes are on the crystal's structure and ground state.", "The crystal lies 16 meV per atom above another structure of this formula, one built by analogy with a form of SrIn₂O₄, in space group Pnma."]}, "run_times": {"this_property": ["Our DFT code, r²SCAN single point (14 atoms, 4×4×4 k-mesh): 6 s on 4 vCPUs (Intel Xeon).", "Our DFT code, HSE06 single point with band energies (14 atoms, 4×4×4 k-mesh, bands at 1 k-point): 21 s on 16 vCPUs (Intel Xeon).", "Our DFT code, r²SCAN single point with band energies (14 atoms, 5×5×5 k-mesh, bands at 4 k-points): 4 s on 4 vCPUs (Intel Xeon 6975P-C).", "Our DFT code, r²SCAN DFPT Γ-point phonons, permittivity and Born charges with their ground state (14 atoms, 4×4×4 k-mesh, further k-points of its own for the field's response): 55 s on 4 vCPUs (Intel Xeon 6975P-C).", "pydefect, finite-size charge corrections, 39 runs: 2 to 4 s each on 4 vCPUs, summing to 96 s.", "Its runs, timed or not, include those on the perfect crystal, and any on an element, but not those behind its hull of competing phases."]}}